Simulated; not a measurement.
{"formula": "Ba3Pt4In4", "space_group": "Immm", "property": "orbital make-up of the electronic states", "method": {"name": "r²SCAN, with Löwdin's projections of the states", "program": "our DFT code", "known_error": "In our tests on 61 crystals, our DFT code and VASP agreed within 0.05 eV on a centre and 1 point on a share nine times in ten, but another choice of orbitals often changes a share by 10 to 60% of itself, and typically moves a centre by 0.1 eV, or by 0.3 for an early metal's d and 0.7 for a metal's p."}, "notes": ["Our DFT code projects the states on free atoms' orbitals, made orthogonal by Löwdin's method, and our own script averages over energy, so counts and shares are approximate.", "A shell's centre is the mean energy of the middle 80% of its filled states, over all its element's atoms, and its marks are the means around their 10% and 90% points. Its count includes its share of the bonds, so a formally empty shell has one too.", "Energies are from the Fermi level, and states are counted down to −12 eV, or −17 for Ba 5p, In 5s and In 5p. A shell may have gaps between its marks, so its centre is a mean and needn't be a level. Weight in a distant band can pull a mark far out, and the centre too.", "Densities of states are of both spins, and are converged to about 5%, except beside narrow peaks and in dips. Those at the Fermi level are averaged over about 0.1 eV, so beside a steep edge they take in its tail.", "The rest of the states lies in shells that aren't named, such as most elements' outer s, or in no orbital, as between the atoms. Most metals' empty p shells aren't projected on, so their neighbours' counts and shares take in part of that weight.", "The empty d shell of Ba is projected on for the shares, and not for the counts.", "The d shell of Ba is wide enough to take in part of the neighbours' states, so its weight at the Fermi level can be too high.", "These states are calculated without spin–orbit coupling, which would split Ba 5p, In 5p and Pt 5d."], "structure": {"cell": {"a": 4.406, "b": 8.269, "c": 15.303}, "sites": [["Ba", "2a", 0, 0, 0], ["Ba", "4j", 0.5, 0, 0.3872], ["Pt", "4h", 0, 0.227, 0.5], ["Pt", "4i", 0, 0, 0.2234], ["In", "8l", 0, 0.3058, 0.3226]], "relaxed_in": "r²SCAN", "starting_structure": "a calculated one from the Open Quantum Materials Database"}, "values": {"filled_shells": {"Ba 5p": {"electrons_per_atom": 5.9, "centre_eV": -13.48, "lower_mark_eV": -14.0, "upper_mark_eV": -12.5}, "Pt 5d": {"electrons_per_atom": 9.3, "centre_eV": -2.79, "lower_mark_eV": -3.8, "upper_mark_eV": -2.0}, "In 5s": {"electrons_per_atom": 1.3, "centre_eV": -5.53, "lower_mark_eV": -7.8, "upper_mark_eV": -1.4}, "In 5p": {"electrons_per_atom": 2.2, "centre_eV": -2.88, "lower_mark_eV": -7.6, "upper_mark_eV": -0.4}}, "states_at_the_fermi_level_per_eV_per_atom": 0.37, "mean_states_per_eV_per_atom_in_ranges_from_the_fermi_level": {"−1.5 to 0 eV": 0.36, "−0.3 to 0 eV": 0.37, "0 to 0.3 eV": 0.38, "0 to 1.5 eV": 0.41}, "shares_at_the_fermi_level_percent": {"In 5p": 47, "Ba 5d": 21, "Pt 5d": 15, "In 5s": 5, "the rest": 12}, "states_at_the_fermi_level_per_eV_per_atom_of_its_element": {"Ba 5d": 0.28, "Pt 5d": 0.15, "In 5s": 0.047, "In 5p": 0.48}}, "ground_state": {"method": "r²SCAN", "program": "our DFT code", "energy_above_hull_meV_per_atom": 0, "magnetic_order": "none"}, "notes_on_the_results": {"notes": ["Within 1.5 eV of the Fermi level the density of states, per eV and atom and averaged over about 0.1 eV, is highest (0.58) at +1.30 eV. Within 1.5 eV of the Fermi level it is lowest (0.27) at −1.25 eV."]}, "run_times": {"this_property": ["Our DFT code, r²SCAN single point with density of states, 2 runs (11 atoms, 9×9×9 k-mesh, 16×16×16 k-mesh for the density of states): 90 s to 1.8 min each on 16 vCPUs (AMD EPYC).", "Of these, the runs added for the analysis of the shells (methods run: r²SCAN) used 24 vCPU-minutes.", "Of these, the runs added for the analysis of the Fermi level (methods run: r²SCAN) used 29 vCPU-minutes.", "A calculation may also rest on runs that weren't added for it."]}}